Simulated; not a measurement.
{"formula": "Tl2CeP2S7", "space_group": "P2_1/c", "property": "relaxed structure and ground state", "method": {"name": "SCAN", "program": "VASP 6.6.1", "in_general": "The crystal is relaxed with density functional theory in VASP, a plane-wave PAW code, using SCAN, a meta-GGA functional, with spin. DFT starts from a learned potential's guess (PET-MAD or PET-OMat) where that lies near the starting structure, and from the starting structure too where the guess goes far. A few collinear magnetic orders are tried wherever a moment survives, and the relaxation keeps the starting symmetry unless such an order lowers it. All this is at 0 K, for perfectly ordered crystals, without zero-point energy, spin–orbit coupling, a Hubbard U or long-range dispersion forces. VASP gives the energies, forces and stresses, and our own optimiser moves the atoms and the cell, with the stress corrected for the finite cutoff.", "caveats": ["Spin–orbit coupling, which is left out, may narrow or close this gap. In our tests on 202 insulators with thallium, pooled over methods from PBE and r²SCAN to hybrids and G₀W₀, it took 0.15 eV off the gap in the median, and up to 1.0."]}, "notes": ["Ce's 4f electrons are in the valence. Functionals often place such levels poorly, and we haven't tested SCAN on them."], "caution": "Some of these results are doubtful; see the notes after them.", "values": {"volume_Å3_per_atom": 25.96, "density_g_per_cm3": 4.45, "formation_energy_eV_per_atom": -0.891, "band_gap_eV": 0.82, "least_direct_gap_eV": 0.84, "magnetic_order": "ferromagnetic", "net_spin_moment_μB_per_formula_unit": 1.0, "largest_atomic_spin_moment_μB": 0.98}, "structure": {"cell": {"a": 9.451, "b": 6.735, "c": 20.667, "beta": 108.74}, "sites": [["Tl", "4e", 0.1914, 0.0189, 0.321], ["Tl", "4e", 0.2428, 0.5276, 0.4888], ["Ce", "4e", 0.3378, 0.0266, 0.6526], ["P", "4e", 0.0276, 0.0101, 0.4524], ["P", "4e", 0.4372, 0.5134, 0.3345], ["S", "4e", 0.0559, 0.2392, 0.6009], ["S", "4e", 0.0825, 0.7495, 0.098], ["S", "4e", 0.2276, 0.0007, 0.7674], ["S", "4e", 0.2509, 0.0291, 0.4837], ["S", "4e", 0.4128, 0.0609, 0.2172], ["S", "4e", 0.4583, 0.7458, 0.3997], ["S", "4e", 0.4848, 0.2366, 0.8933]], "relaxed_in": "SCAN", "starting_structure": "a measured one from the Crystallography Open Database", "before_relaxation": {"space_group": "P2_1/c", "cell": {"a": 9.27, "b": 6.675, "c": 20.486, "beta": 108.41}, "sites": [["Tl", "4e", 0.1752, 0.008, 0.313], ["Tl", "4e", 0.2458, 0.5123, 0.4899], ["Ce", "4e", 0.3383, 0.0226, 0.6518], ["P", "4e", 0.0329, 0.0063, 0.4533], ["P", "4e", 0.4324, 0.5118, 0.3349], ["S", "4e", 0.0519, 0.2447, 0.6005], ["S", "4e", 0.0733, 0.7485, 0.0998], ["S", "4e", 0.2194, 0.0004, 0.7659], ["S", "4e", 0.2609, 0.0204, 0.4885], ["S", "4e", 0.4106, 0.0529, 0.2159], ["S", "4e", 0.4497, 0.7477, 0.3991], ["S", "4e", 0.4736, 0.238, 0.8943]]}}, "measured": ["Measured at 175 K: a = 9.270 Å, b = 6.675 Å, c = 20.486 Å and β = 108.41° (McGuire et al., Chemistry of Materials, 2005; COD 4000520). The relaxed volume is 3.6% larger. In the measured cell, the relaxed fractional coordinates put every atom within 0.20 Å of its measured place."], "notes_on_the_results": {"notes": ["Relaxed Tl₂CeP₂S₇: space group P2_1/c, 48 atoms in the primitive cell, 25.96 Å³ per atom, 4.45 g/cm³", "Neighbours: Tl1 has 9 S at 3.12 to 3.83 Å. Tl2 has 10 S at 3.24 to 3.90 Å [2 more S at 4.51 to 4.54 Å]. Ce has 8 S at 2.89 to 3.32 Å. P1 has 3 S (1 at 2.00 and 2 at 2.02 Å) and 1 P at 2.20 Å. P2 has 4 S at 2.02 to 2.06 Å. S1 has 1 P at 2.02 Å, 1 Ce at 2.91 Å and 3 Tl (1 at 3.24, 1 at 3.68 and 1 at 3.86 Å). S2 and S7 have 1 P at 2.02 to 2.04 Å, 1 Ce at 2.92 to 2.97 Å and 2 Tl at 3.16 to 3.55 Å. S3 and S6 have 1 P at 2.02 to 2.03 Å, 1 Ce at 2.89 to 2.93 Å and 3 Tl at 3.12 to 3.79 Å. S4 has 1 P at 2.00 Å, 3 Tl (1 at 3.23, 1 at 3.36 and 1 at 3.38 Å) and 1 Ce at 3.32 Å. S5 has 1 P at 2.06 Å, 2 Ce at 3.01 and 3.07 Å and 1 Tl at 3.46 Å. The shortest Ce–P distance is 3.45 Å and Tl–P 3.53 Å.", "Formation energy: −0.891 eV per atom, from hcp Tl (space group P6_3/mmc), fcc Ce (space group Fm-3m), black P (space group Cmce; measured enthalpies usually start from red P or else from white P, which lies higher) and orthorhombic S₈ (space group Fddd).", "Magnetism: undecided, since a doubled cell would be over our limit of 80 atoms, and so no order that alternates from cell to cell was tried. The results here are for the lowest order that was found without doubling the cell, which is ferromagnetic, with a net moment of 1.00 μB per formula unit (μ₀M = 0.037 T). There too, the lowest states are too close to rank with confidence. The moments within atomic spheres, whose radii are about 0.4 of each atom's shortest bond and so grow with it, are Ce 0.98 μB.", "This is the lowest state found from four collinear starts. On the structure relaxed from parallel spins, rougher runs with fewer k-points give the states these energies in meV per Ce, by the share of Ce–Ce pairs that are opposed: none at 5.39 Å and all at 7.41 Å, −9.0; all at 5.39 Å and all at 7.41 Å, −4.4; parallel, 0; no moments, +590. With each relaxed and with the full k-points, the best other state lies 0.4 meV per Ce higher. In the list, the state at +590 is a metal.", "Band gap (SCAN): 0.82 eV, indirect, from a point near k = (0.02, 0.41, 0) to the zone-boundary point k = (0.5, 0, 0). Both edges belong to the majority spin. The least direct gap within one spin is 0.84 eV, at the zone-boundary point k = (0.5, 0, 0). Spin–orbit coupling, which is left out, may narrow or close this gap. In our tests on 202 insulators with thallium, pooled over methods from PBE and r²SCAN to hybrids and G₀W₀, it took 0.15 eV off the gap in the median, and up to 1.0. Here k is in the reciprocal axes of the conventional cell."]}, "run_times": {"this_calculation": ["The learned potential PET-MAD, first guess at the structure, which DFT may not use (48 atoms): 18 s on 4 vCPUs (AMD EPYC).", "VASP, SCAN single point, 6 runs (48 atoms): from 25 min (6 k-points, spin-polarised, light settings) to 5.0 h (18 k-points, spin-polarised) on 16 vCPUs, summing to 12 h.", "VASP, SCAN single point (48 atoms, 32 k-points, spin-polarised): 79 min on 32 vCPUs (Intel Xeon).", "The learned potential PET-OMat, finite-difference Hessian to precondition DFT's relaxation, 5 runs (48 atoms): 13 to 22 s each on 4 vCPUs, summing to 86 s.", "VASP, SCAN relaxation, 6 runs (48 atoms, spin-polarised): from 2.3 h (18 k-points, 9 steps) to 8.3 h (8 k-points, 19 steps) on 32 vCPUs (AMD EPYC), summing to 29 h.", "VASP, SCAN single point with band energies (48 atoms, 18 k-points, bands at 82 k-points, spin-polarised): 2.0 h on 32 vCPUs (AMD EPYC).", "Together these used 1210 vCPU-hours."]}}